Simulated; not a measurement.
{"formula": "Rb2KSbS4", "space_group": "I-42m", "property": "refractive index and optical absorption", "method": {"name": "r²SCAN+rVV10 by independent particles, moved to HSE06's gap, without excitons, local fields, phonons or spin–orbit coupling", "program": "dft", "known_error": "In our tests on 54 crystals with direct gaps over 1.2 eV, it missed the refractive index measured below the gap by 3% on average, while Abbe numbers were about a quarter too high, and absorption near the edge was often only half the measured."}, "notes": ["If p, d or f levels of Sb form a band edge, spin–orbit coupling mixes them, which can brighten a weak or forbidden transition, though not one that parity forbids.", "The onsets share the error of HSE06's gap. In our tests on 150 semiconductors to which it gave 1 to 4 eV, HSE06 missed the measured gap by 0.3 eV on average, and was up to about 1 eV too narrow in ionic ones.", "Coordinates of k are in the reciprocal axes of the conventional cell.", "The remaining notes are on the crystal's structure and ground state.", "The gap in r²SCAN+rVV10 is typically 20 to 30% too narrow, by our tests."], "structure": {"cell": {"a": 7.947, "c": 7.68}, "sites": [["Rb", "4c", 0, 0.5, 0], ["K", "2a", 0, 0, 0], ["Sb", "2b", 0, 0, 0.5], ["S", "8i", 0.1703, 0.1703, 0.3203]], "relaxed_in": "r²SCAN+rVV10", "starting_structure": "a calculated one from the Alexandria database"}, "values": {"refractive_index_at_long_wavelengths": 1.99, "electronic_permittivity": 3.97, "refractive_index_at_589_nm": 2.08, "refractive_index_at_589_nm_by_polarisation": {"across c": 2.07, "along c": 2.08}, "birefringence_at_long_wavelengths": 0.007, "birefringence_at_589_nm": 0.007, "abbe_number": 16, "onset_of_direct_absorption_at_1_per_μm_eV": 3.6, "onset_above_band_gap_eV": 0.23, "onset_of_direct_absorption_at_10_per_μm_eV": 3.83, "direct_absorption_at_589_nm_per_μm": 0, "efficiency_of_an_ideal_solar_cell_0.5_μm_thick_by_direct_absorption_percent": 0.9}, "ground_state": {"method": "r²SCAN+rVV10", "program": "dft", "energy_above_hull_meV_per_atom": 17, "magnetic_order": "none"}, "notes_on_the_results": {"notes": ["Every transition is moved up by 0.77 eV, which makes the least direct gap 3.51 eV, as in HSE06. The band gap in HSE06 is 3.37 eV, and without phonons nothing is absorbed between the two.", "The transition across r²SCAN+rVV10's least direct gap, at the zone-boundary point k = (1, 0, 0), is forbidden or nearly so: its Kane energy 2|p|²/m is under 0.01 eV. The first transition at that point whose mean Kane energy is 1 eV or more lies 1.91 eV higher.", "The polarisations' onsets lie close together: their spread, from where one reaches 1 per μm to where all do, is 0.07 eV.", "Up to 11 eV, the mean ε₂, smoothed by 0.1 eV, has peaks of 4.3 at 4.1 eV, 11 at 6.6 eV and 7.2 at 8.4 eV."]}, "run_times": {"this_property": ["HSE06 single point with band energies (8 atoms, 32 k-points, bands at 1 k-point): 14 s on 16 vCPUs (Intel Xeon).", "r²SCAN+rVV10 single point with independent-particle optics (8 atoms, 4×4×4 k-mesh, 76 bands, k·p interpolation between the k-points): 19 s on 4 vCPUs (AMD EPYC).", "r²SCAN+rVV10 single point with independent-particle optics (8 atoms, 4×4×4 k-mesh, 1 k-point for the optics, 19 empty bands): 11 s on 4 vCPUs (AMD EPYC).", "Together these used 5.7 vCPU-minutes."]}}